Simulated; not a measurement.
{"formula": "TlSe", "space_group": "I4/mcm", "property": "relaxed structure and ground state", "method": {"name": "HSEsol", "program": "dft", "in_general": "The crystal is relaxed with density functional theory in a plane-wave PAW code, using HSEsol, a hybrid of PBEsol with a quarter of exact exchange at short range, with spin. DFT starts from a learned potential's guess (PET-MAD or PET-OMat) where that lies near the starting structure, and from the starting structure too where the guess goes far. A few collinear magnetic orders are tried wherever a moment survives, and the relaxation keeps the starting symmetry unless such an order lowers it. All this is at 0 K, for perfectly ordered crystals, without zero-point energy, spin–orbit coupling, a Hubbard U or long-range dispersion forces. Here r²SCAN relaxes each crystal first and searches its magnetic orders. HSEsol then relaxes it again on a coarser k-mesh, and its energy is corrected to the usual mesh by the change that r²SCAN shows between the two. In HSE06, where we tested it, that leaves an error of about 2 meV per atom in an insulator, and up to 20 in a metal. Where both functionals give a crystal no moments and a gap of over 0.15 eV, and r²SCAN shows that the coarser mesh displaces its structure, that is corrected in the same way.", "caveats": ["Spin–orbit coupling, which is left out, may narrow or close this gap. In our tests on 202 insulators with thallium, pooled over methods from PBE and r²SCAN to hybrids and G₀W₀, it took 0.15 eV off the gap in the median, and up to 1.0.", "HSEsol keeps HSE06's screening length, which HSE06's authors chose partly by its agreement with 13 solids' measured band gaps, and this crystal may have been among them."]}, "values": {"volume_Å3_per_atom": 27.69, "density_g_per_cm3": 8.5, "formation_energy_eV_per_atom": -0.326, "band_gap_eV": 0.49, "least_direct_gap_eV": 0.95, "magnetic_order": "none"}, "structure": {"cell": {"a": 7.982, "c": 6.953}, "sites": [["Tl", "4a", 0, 0, 0.25], ["Tl", "4b", 0, 0.5, 0.25], ["Se", "8h", 0.1786, 0.6786, 0]], "relaxed_in": "HSEsol", "starting_structure": "a measured one from the Crystallography Open Database", "before_relaxation": {"space_group": "I4/mcm", "cell": {"a": 8.02, "c": 6.971}, "sites": [["Tl", "4a", 0, 0, 0.25], ["Tl", "4b", 0, 0.5, 0.25], ["Se", "8h", 0.1784, 0.6784, 0]]}}, "measured": ["Measured at an unlisted temperature: a = 8.020 Å and c = 6.971 Å (Bradtmöller et al., Zeitschrift für anorganische und allgemeine Chemie 620, 1073, 1994; COD 1523293). The relaxed volume is 1.2% smaller. In the measured cell, the relaxed fractional coordinates put every atom within 0.01 Å of its measured place."], "notes_on_the_results": {"notes": ["Relaxed TlSe: space group I4/mcm, 8 atoms in the primitive cell, 27.69 Å³ per atom, 8.50 g/cm³", "Neighbours: Tl1 has 8 Se at 3.41 Å and 2 Tl at 3.48 Å. Tl2 has 4 Se at 2.66 Å [TlSe₄ tetrahedron, angles 98 to 115°]. Se has 6 Tl (2 at 2.66 and 4 at 3.41 Å, the nearest two 82° apart).", "Formation energy: −0.326 eV per atom, from hcp Tl (space group P6_3/mmc) and trigonal Se (space group P3_121).", "Magnetism: no moments.", "r²SCAN had relaxed the crystal to 29.38 Å³ per atom.", "Band gap (HSEsol): 0.49 eV, indirect, from the zone-boundary point k = (1, 0, 0) to a point near k = (0.5, 0.5, 0.26). The least direct gap is 0.95 eV, at a point near k = (1, 0, 0.08). Spin–orbit coupling, which is left out, may narrow or close this gap. In our tests on 202 insulators with thallium, pooled over methods from PBE and r²SCAN to hybrids and G₀W₀, it took 0.15 eV off the gap in the median, and up to 1.0. On this structure r²SCAN's gap is 0.23 eV, and its least direct gap is 0.84 eV. Here k is in the reciprocal axes of the conventional cell."]}, "run_times": {"this_calculation": ["r²SCAN single point, 5 runs (8 atoms): from 3 s (32 k-points) to 32 s (45 k-points, spin-polarised) on 4 vCPUs, summing to 52 s.", "r²SCAN relaxation, 2 runs (8 atoms): 25 s (72 k-points, 5 steps) and 35 s (192 k-points, 4 steps) on 4 vCPUs (AMD EPYC).", "HSEsol relaxation (8 atoms, 32 k-points, 6 steps): 3.4 min on 16 vCPUs (AMD EPYC).", "r²SCAN single point with band energies, 4 runs (8 atoms, 5×5×5 k-mesh): from 6 s (bands at 15 k-points) to 10 s (bands at 60 k-points) on 4 vCPUs (AMD EPYC), summing to 28 s.", "HSEsol single point with band energies, 5 runs (8 atoms, 4×4×4 k-mesh): from 26 s (bands at 3 k-points) to 1.8 min (bands at 10 k-points) on 16 vCPUs (AMD EPYC), summing to 5.4 min.", "Together these used 2.5 vCPU-hours."]}}